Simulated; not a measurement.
{"formula": "CdSiAsP", "space_group": "Cc", "property": "point defect", "of": {"defect": "C on P's site"}, "method": {"name": "r²SCAN supercell at one k-point, searched from several starting structures in PBEsol, corrected for its size, and set against HSE06's band edges", "program": "VASP 6.6.1, with our DFT code for the band edges and the permittivity, and pydefect 0.10.1 for the correction", "known_error": "Twenty-four acceptors' levels were 0.26 eV from measured ones on average, and mostly too deep; formation energies were 0.5 eV off for Schottky and Frenkel pairs, nearly all in halides, and a like calculation of neutral oxygen vacancies was 0.8 eV off."}, "notes": ["Charges from +1 to −1 were calculated, in a supercell of 48 atoms whose images lie 10.6 Å apart. There, at one mean-value k-point, away from Γ, VASP relaxed ten defect structures with PBEsol, and then, with r²SCAN, the best at each charge that the defect held. A relaxation stops, often at its first step in the second functional, once it is predicted to gain under 4 meV more in the first or 8 meV in the second, and that gain is counted. One that runs out of steps may have up to 50 meV left. The size correction (after Kumagai and Oba) uses a static permittivity of 12.5 to 13.2 by axis.", "Only the nearest neighbours are listed, so longer bonds may be left out.", "The remaining notes are on the crystal's structure and ground state.", "The gap in r²SCAN is typically 20 to 30% too narrow, by our tests."], "caution": "Some of these results are doubtful; see the notes after them.", "values": {"host_band_gap_eV": 1.82, "stable_charges": [0, -1], "transition_levels": [{"charges": "0/-1", "above_valence_band_eV": 0.02, "below_conduction_band_eV": 1.79, "kind": "shallow acceptor"}], "formation_energy_with_fermi_level_at_valence_band_top_eV": {"0": 2.78, "-1": 2.8}, "formation_energy_with_fermi_level_in_mid_gap_eV": 1.89, "growth_for_these_energies": {"favours_the_defect": "most", "chemical_potentials_from_elements_at_0_K_eV": {"C": -0.23, "P": -0.28}, "in_equilibrium_with": ["solid CdSiAs₂ from the Materials Project", "solid CdSiP₂ from the Materials Project", "solid Cd₃As₂ from the Materials Project", "solid CdAs₂ from the Materials Project", "solid SiC from the Materials Project"]}}, "structure": {"cell": {"a": 8.217, "b": 8.213, "c": 6.694, "beta": 127.05}, "sites": [["Cd", "4a", 0, 0.1332, 0], ["Si", "4a", 0.0128, 0.38, 0.5], ["As", "4a", 0.1545, 0.1443, 0.7493], ["P", "4a", 0.1121, 0.3991, 0.251]], "relaxed_in": "r²SCAN", "starting_structure": "a calculated one from the Open Quantum Materials Database"}, "ground_state": {"method": "r²SCAN", "program": "our DFT code", "energy_above_hull_meV_per_atom": 3, "magnetic_order": "none"}, "notes_on_the_results": {"notes": ["Aligned by the mean electrostatic potential, HSE06's valence-band top lies 0.24 eV below r²SCAN's, and its conduction-band bottom 0.11 eV above r²SCAN's, whose gap is 1.46 eV with the supercell's settings. Unless it is said below, a deep level stays put while those edges move, so its depth changes by that edge's shift.", "The level (0/−1) is shallow: no deeper state of its hole was found by a search that began in PBEsol, and a hydrogen-like model with a calculated band mass of 0.3 free-electron masses binds it by roughly 0.024 eV.", "At a charge of −1, it has 2 Si at 1.85 Å and 2 Cd at 2.31 Å, where P had 2 Si at 2.26 Å and 2 Cd at 2.57 Å.", "These energies put the crystal 3 meV per atom above its competing phases of other formulas, which is within the functional's error, so it is taken as level with them, which narrows the chemical potentials' range or fixes them.", "With the Fermi level at the valence-band top, the formation energy is 4.24 eV at a charge of +1. By these runs that charge is never stable, and in a larger cell the defect may not keep it."]}, "run_times": {"this_property": ["Our DFT code, r²SCAN single point (8 atoms, 60 k-points): 10 s on 4 vCPUs (AMD EPYC).", "Our DFT code, HSE06 single point with band energies (8 atoms, 80 k-points, bands at 4 k-points): 86 s on 16 vCPUs (AMD EPYC).", "Our DFT code, r²SCAN single point with band energies (8 atoms, 5×5×5 k-mesh, bands at 4 k-points): 13 s on 4 vCPUs (AMD EPYC).", "Our DFT code, r²SCAN DFPT Γ-point phonons, permittivity and Born charges with their ground state (8 atoms, 128 k-points, further k-points of its own for the field's response): 90 s on 16 vCPUs (AMD EPYC).", "pydefect, finite-size charge corrections, 9 runs: 2 to 3 s each on 4 vCPUs (AMD EPYC), summing to 22 s.", "Its runs, timed or not, include those on the perfect crystal, and any on an element, but not those behind its hull of competing phases."]}}